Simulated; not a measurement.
{"property": "formation energy and charge levels of a defect in a 2D semiconductor or insulator", "host": "monolayer InSe (GaSe type)", "formula": "InSe", "defect": "P on a site of In beside a vacancy on a site of Se", "symbol": "P_In–v_Se", "series": ["Atoms on a site of In, beside a vacancy on a site of Se, in monolayer InSe, with what is put in changing", "Monolayers with P on the site of a cation beside a vacancy on the site of an anion, with the host changing"], "method": "Plane-wave PAW DFT in our DFT code, on a free-standing monolayer that repeats only in its plane, with no symmetry and no vibrations. r²SCAN+rVV10 made 85 rough relaxations in a cell of 36 sites at one k-point, from different sites, remade bonds, random moves and net spins, and from the lowest neutral shapes among 120 relaxations in a learned potential. The search had no starts from the learned potential PET-MAD. In 3,051 other cases its starts gave a neutral form over 0.1 eV (4% of a typical gap) below the other first starts' in 1.0%, and such a form of another defect in 2.4%. That test covered only neutral states. r²SCAN+rVV10 relaxed the lowest few at each charge in the main cell of 144 sites at Γ, and HSE06, which has no dispersion here, relaxed the lowest few of those, and each charge's shape at the next. r²SCAN+rVV10 also tried HSE06's lowest. rev-vdW-DF2 relaxed only r²SCAN+rVV10's lowest, or failing that HSE06's. Each of these three functionals has its own lattice, which is held. Forces were brought under 0.025 eV/Å. The charges from −2 to +2 were tried. The screened hybrid is a single point on HSE06's structure. It is r²SCAN with a share of exact exchange that follows the sheet's calculated screening, from 14% at short range to 100% at long range. Spin–orbit coupling is only in the values that name it, which are single points with any moment along the normal. Each listed charge's lowest state in the main cell was tested by our DFT code's search for lower electronic states. A charged cell is corrected to a lone defect by our own form of the dielectric-slab correction (after Komsa and others, Phys. Rev. X 4, 031044), with r²SCAN+rVV10's static polarisabilities and the far atoms' potentials.", "lab_check_and_known_error": "This kind missed its lab check for levels, sites and ionisation energies, and passed it for the type of doping. The levels were measured by tunnelling in Mo and W dichalcogenides on substrates, while these sheets are free, and are themselves uncertain by 0.1 to 0.35 eV. With spin–orbit shifts added, HSE06's one-electron levels missed 21 measured depths by 0.30 eV on average (14% of the gap, against a mark of 10%), mostly by being shallower, and ordered 87% of clearly different pairs rightly. Its charge transition levels missed 12 by 0.29 eV (15%), the screened hybrid's by 0.27 (14%), and both ordered only 55% rightly. HSE06 had the measured type of doping in 24 of 26 cases, and the site, shape or spin in 10 of 14, some of them measured on thicker crystals, and two hosts' ionisation energies missed by 3% on average. Before doubtful measurements were set aside those were 25 of 29, 10 of 15 and, for three hosts, 6%. No formation energy was checked against a measurement. In r²SCAN+rVV10, and mostly in Mo and W dichalcogenides, a cell about twice as large moved formation energies and levels by 0.02 eV on average (under 1% of the mean energy or gap), though a shallow carrier's can move by 0.2. In that functional VASP repeated 49 formation energies to 0.02 eV on average (0.7% of their mean size), and 99 levels to under 0.01 eV (0.3% of the gap). In 59 cases from across this kind, a search with three times the starts found an HSE06 state that was over 0.1 eV lower (4% of a typical gap) at 10 of 195 charges, by up to 0.85 eV, though at none in a Mo or W dichalcogenide.", "definitions": "A defect counts as named while its guests stay near their sites and no other atom leaves its own by most of a bond. Other defects of the same atoms, such as swaps, weren't searched in full. Charge transition levels are thermodynamic, between the lowest shapes and spins found at each charge, and include the weakly screened energy of charging a sheet in vacuum. Of the band gaps, only the screened hybrid's and G₀W₀'s have that energy too, so a level just beyond another method's edge (a negative depth) can be inside a free sheet's gap. The screened hybrid's depths can be a few tenths of an eV too large, as its gap is mostly wider than G₀W₀'s and lacks spin–orbit coupling. A substrate or a dielectric would narrow the gap, and make donors and acceptors shallower. A carrier spreads over the cell if its mean weight on the outer half of the atoms is over 60% of that on all. A charge that is only such a carrier isn't counted, and a method that doesn't hold a charge has no value for its levels. A defect that is positive at mid-gap acts as a donor, and one that is negative as an acceptor, while a neutral one may still be a deep trap. There two charges are given where a level lies within 0.1 eV, and a neutral defect's spread carrier counts as given up. The screening length is 2π times the in-plane polarisability. One-electron levels are Kohn–Sham eigenvalues above that method's valence band, aligned by the far atoms with no charge correction. They're among the ten bands on either side of the last filled one, less those that spread over the cell. Without spin or spin–orbit coupling each holds two electrons. HSE06's solid reservoirs have r²SCAN+rVV10's cells, which are scaled to its own minimum unless they hold layers, chains or molecules. In a limit that is rich in one of the host's elements, the monolayer sets the other's, and no further compound is considered. A method in which the monolayer is unstable against its elements has no such limits. Heights count from the bent sheet, and nearest atoms are in Å from the defect's middle, with z along the normal. Moments are Hirshfeld's. A small v is a vacancy.", "notes": [], "host_values": {"lattice_constants_Å": {"HSE06": [4.039], "r²SCAN+rVV10": [4.007], "rev-vdW-DF2": [4.049]}, "bonds_in_HSE06_Å": {"In–Se": [2.65], "In–In": [2.8]}, "band_gap_eV": {"HSE06": 2.27, "screened hybrid": 3.18, "r²SCAN+rVV10": 2.07, "rev-vdW-DF2": 1.46, "r²SCAN+rVV10 with spin–orbit coupling": 2.05, "G₀W₀ from r²SCAN, on HSE06's structure": 3.02}, "valence_band_from_the_vacuum_eV": {"HSE06": -6.43, "screened hybrid": -6.95, "r²SCAN+rVV10": -6.27, "rev-vdW-DF2": -6.16, "r²SCAN+rVV10 with spin–orbit coupling": -6.24}, "static_screening_length_in_r²SCAN+rVV10_Å": 40.1, "carriers_trapped_by_the_perfect_sheet": {"about": "In the same cells and methods, the sheet with no defect was searched for a pair of holes or of electrons that traps itself, from joined atoms and broken bonds, and in HSE06 for a single carrier, from a few distortions. A positive depth means that they are lower trapped than in the band, and a negative one that the state is metastable. No barrier to trapping was calculated, and none of this was checked against a measurement.", "states": [{"carriers": "a hole", "structure_in_HSE06": "No bond is made or broken. The largest moment is 0.09 μB, on Se.", "transition": "(+1/0)", "above_the_valence_band_eV": {"HSE06": -0.24, "screened hybrid": 0.2}}, {"carriers": "two holes", "structure_in_HSE06": "One In lies 1.09 Å outwards from a site of In, with 3 Se at 2.52 Å. One In lies 1.09 Å outwards from a site of In, with 3 Se at 2.52 Å. Those two sites are 2.80 Å apart, one above the other.", "transition": "(+2/0)", "above_the_valence_band_eV": {"HSE06": -0.41, "screened hybrid": -0.05, "r²SCAN+rVV10": -0.74}}]}, "formation_energy_eV_per_formula_unit": {"HSE06": -1.29, "r²SCAN+rVV10": -1.2, "rev-vdW-DF2": -0.89}}, "formation_energy_when_neutral_eV": {"from black P, solid In (I4/mmm) and solid Se (P3_121)": {"HSE06": 3.81, "r²SCAN+rVV10": 3.82, "rev-vdW-DF2": 3.15}, "on the two limits": "They are lower bounds, since a guest's own compounds with the host's elements may form first, which can raise them by several eV.", "In-rich, with P from black P": {"HSE06": 2.52, "r²SCAN+rVV10": 2.62, "rev-vdW-DF2": 2.26}, "Se-rich, with P from black P": {"HSE06": 2.52, "r²SCAN+rVV10": 2.62, "rev-vdW-DF2": 2.26}}, "energy_to_part_it_into_its_two_neutral_defects_eV": {"HSE06": 1.12, "r²SCAN+rVV10": 1.05, "rev-vdW-DF2": 0.98}, "charge_with_the_Fermi_level_at_mid_gap": {"HSE06": "0", "screened hybrid": "0", "r²SCAN+rVV10": "0", "rev-vdW-DF2": "0"}, "charges_stable_within_the_gap": {"HSE06": [2, 1, 0, -1, -2], "screened hybrid": [2, 1, 0, -1, -2]}, "charge_transition_levels": [{"transition": "(+2/+1)", "from_the_vacuum_eV": {"HSE06": -6.08, "screened hybrid": -6.2, "r²SCAN+rVV10": -6.27, "rev-vdW-DF2": -6.29, "r²SCAN+rVV10 with spin–orbit coupling": -6.26}, "above_the_valence_band_eV": {"HSE06": 0.36, "screened hybrid": 0.74, "r²SCAN+rVV10": 0.0, "rev-vdW-DF2": -0.13, "r²SCAN+rVV10 with spin–orbit coupling": -0.02}, "below_the_conduction_band_eV": {"HSE06": 1.91, "screened hybrid": 2.44, "r²SCAN+rVV10": 2.07, "rev-vdW-DF2": 1.59, "r²SCAN+rVV10 with spin–orbit coupling": 2.07}}, {"transition": "(+1/0)", "from_the_vacuum_eV": {"HSE06": -5.8, "screened hybrid": -5.87, "r²SCAN+rVV10": -5.83, "rev-vdW-DF2": -5.89, "r²SCAN+rVV10 with spin–orbit coupling": -5.82}, "above_the_valence_band_eV": {"HSE06": 0.63, "screened hybrid": 1.08, "r²SCAN+rVV10": 0.44, "rev-vdW-DF2": 0.27, "r²SCAN+rVV10 with spin–orbit coupling": 0.42}, "below_the_conduction_band_eV": {"HSE06": 1.63, "screened hybrid": 2.1, "r²SCAN+rVV10": 1.63, "rev-vdW-DF2": 1.2, "r²SCAN+rVV10 with spin–orbit coupling": 1.63}}, {"transition": "(0/-1)", "from_the_vacuum_eV": {"HSE06": -4.62, "screened hybrid": -4.82, "r²SCAN+rVV10": -4.76, "rev-vdW-DF2": -4.63, "r²SCAN+rVV10 with spin–orbit coupling": -4.77}, "above_the_valence_band_eV": {"HSE06": 1.82, "screened hybrid": 2.12, "r²SCAN+rVV10": 1.5, "rev-vdW-DF2": 1.53, "r²SCAN+rVV10 with spin–orbit coupling": 1.47}, "below_the_conduction_band_eV": {"HSE06": 0.45, "screened hybrid": 1.06, "r²SCAN+rVV10": 0.57, "rev-vdW-DF2": -0.06, "r²SCAN+rVV10 with spin–orbit coupling": 0.58}}, {"transition": "(-1/-2)", "from_the_vacuum_eV": {"HSE06": -4.41, "screened hybrid": -4.43, "r²SCAN+rVV10": -4.33, "rev-vdW-DF2": -4.4, "r²SCAN+rVV10 with spin–orbit coupling": -4.32}, "above_the_valence_band_eV": {"HSE06": 2.03, "screened hybrid": 2.51, "r²SCAN+rVV10": 1.94, "rev-vdW-DF2": 1.76, "r²SCAN+rVV10 with spin–orbit coupling": 1.92}, "below_the_conduction_band_eV": {"HSE06": 0.24, "screened hybrid": 0.67, "r²SCAN+rVV10": 0.13, "rev-vdW-DF2": -0.3, "r²SCAN+rVV10 with spin–orbit coupling": 0.13}}], "agreement_of_the_methods": "HSE06, r²SCAN+rVV10 and rev-vdW-DF2 agree on the sign of the formation energy from the elements, and span 0.67 eV, or 18% of the largest. HSE06, screened hybrid, r²SCAN+rVV10 and rev-vdW-DF2 agree on its charge at mid-gap. From the vacuum, the 4 functionals' (+2/+1) levels span 0.21 eV, or 9% of HSE06's gap. From the vacuum, the 4 functionals' (+1/0) levels span 0.09 eV, or 4% of HSE06's gap. From the vacuum, the 4 functionals' (0/-1) levels span 0.20 eV, or 9% of HSE06's gap. From the vacuum, the 4 functionals' (-1/-2) levels span 0.10 eV, or 4% of HSE06's gap.", "states": [{"charge": 2, "method": "HSE06", "net_spin_μB": 0, "structure": "One P lies 0.07 Å sideways from a site of In, with 2 Se at 2.30 Å and 1 In at 2.60 Å. Around a taken site of In, Se–Se has closed from 4.04 to 3.46 Å. A site of Se is empty, and around it In–In is 4.82 Å, against 4.04 Å in the perfect sheet. The two sites are 2.64 Å apart.", "Bader_charges_e": ["P -0.06"], "one_electron_levels_in_the_gap_eV": {"HSE06": ["1.88: empty, 67% on In, 29% on Se, 5% on P"], "r²SCAN+rVV10 with spin–orbit coupling": ["1.45 (×2): empty", "1.95 (×2): empty"]}, "charge_correction_eV": 2.68, "nearest_atoms": ["P 0.00 -1.13 1.26", "Se -1.73 -2.26 2.25", "Se 1.73 -2.26 2.25", "In 0.00 -1.43 -1.33", "In 2.41 2.54 1.20", "In -2.41 2.54 1.20", "Se 4.01 1.13 2.67", "Se -4.01 1.13 2.67", "Se -2.01 4.62 2.67", "Se 2.01 4.62 2.67", "In 4.04 -1.12 1.27", "In -4.04 -1.12 1.27", "In -1.96 -4.79 1.23", "In 1.96 -4.80 1.23"]}, {"charge": 1, "method": "HSE06", "net_spin_μB": 1, "structure": "One P lies 0.06 Å inwards from a site of In, with 2 Se at 2.29 Å and 1 In at 2.62 Å. Around a taken site of In, Se–Se has closed from 4.04 to 3.45 Å. A site of Se is empty, and around it In–In is 3.41 Å, against 4.04 Å in the perfect sheet. The two sites are 2.64 Å apart. The sheet bends by 0.1 Å across the cell.", "largest_moments_μB": ["In 0.23", "In 0.23", "In 0.08", "In 0.08"], "Bader_charges_e": ["P -0.05"], "one_electron_levels_in_the_gap_eV": {"HSE06": ["0.57: up, filled, 61% on In, 36% on Se", "1.35: down, empty, 65% on In, 33% on Se"], "r²SCAN+rVV10 with spin–orbit coupling": ["0.43: filled", "0.95: empty", "2.02: empty"]}, "charge_correction_eV": 0.68, "nearest_atoms": ["P 0.00 -1.15 1.22", "Se -1.73 -2.29 2.22", "Se 1.73 -2.29 2.22", "In 1.70 2.41 1.34", "In -1.71 2.41 1.34", "In 0.00 -1.38 -1.39", "Se 3.77 1.19 2.57", "Se -3.77 1.19 2.57", "In 3.98 -1.07 1.25", "In -3.99 -1.07 1.26", "Se -1.98 4.68 2.67", "Se 1.98 4.68 2.67"]}, {"charge": 0, "method": "HSE06", "net_spin_μB": 0, "structure": "One P lies 0.11 Å inwards from a site of In, with 2 Se at 2.29 Å and 1 In at 2.63 Å. Around a taken site of In, Se–Se has closed from 4.04 to 3.45 Å. A site of Se is empty, and around it In–In is 2.95 Å, against 4.04 Å in the perfect sheet. The two sites are 2.64 Å apart. Of the host's atoms, these have drawn together: In–In from 4.04 to 2.95 Å. The sheet bends by 0.2 Å across the cell.", "Bader_charges_e": ["P -0.04"], "one_electron_levels_in_the_gap_eV": {"HSE06": ["0.08: filled, 66% on Se, 34% on In", "0.67: filled, 59% on In, 38% on Se"], "r²SCAN+rVV10 with spin–orbit coupling": ["0.06 (×4): filled", "0.62 (×2): filled"]}, "nearest_atoms": ["P 0.00 -1.18 1.19", "In -1.48 2.37 1.52", "In 1.48 2.37 1.52", "Se 1.73 -2.30 2.21", "Se -1.73 -2.30 2.21", "In 0.00 -1.32 -1.43", "Se 3.72 1.20 2.61", "Se -3.72 1.20 2.61", "In 3.96 -1.03 1.26", "In -3.96 -1.03 1.26", "Se -1.98 4.74 2.70", "Se 1.98 4.74 2.70"], "next_states_found": [{"higher_by_eV": {"HSE06": 0.15}, "net_spin_μB": 0, "structure": "One P lies 0.19 Å inwards and 1.10 Å sideways from a site of In, with 1 Se at 2.33 Å and 2 In at 2.55 and 2.68 Å. From it, that site's other neighbours are 1 Se at 3.76 Å. A site of Se is empty, and around it In–In is 4.37 Å, against 4.04 Å in the perfect sheet. The two sites are 2.64 Å apart. The sheet bends by 0.3 Å across the cell."}, {"higher_by_eV": {"HSE06": 0.85}, "net_spin_μB": 2, "structure": "One P lies 1.13 Å sideways from a site of In, with 3 In at 2.58 and 2.83 (×2) Å. From it, that site's other neighbours are 2 Se at 2.96 and 2.98 Å. A site of Se is empty, and around it In–In is 3.88 Å, against 4.04 Å in the perfect sheet. The two sites are 2.64 Å apart. The sheet bends by 0.2 Å across the cell."}]}, {"charge": -1, "method": "HSE06", "net_spin_μB": 1, "structure": "One P lies 1.35 Å inwards and 0.73 Å sideways from a site of Se, with 3 In at 2.59 and 2.61 (×2) Å. A site of In is empty, and around it Se–Se is 3.86 Å, against 4.04 Å in the perfect sheet. The two sites are 2.64 Å apart. The sheet bends by 0.3 Å across the cell.", "largest_moments_μB": ["P 0.48", "Se 0.08", "In 0.06", "Se 0.05", "In 0.05"], "Bader_charges_e": ["P -0.64"], "one_electron_levels_in_the_gap_eV": {"HSE06": ["0.20: up, filled, 56% on Se, 38% on In, 6% on P", "0.24: up, filled, 62% on Se, 35% on In", "0.32: up, filled, 72% on Se, 24% on In", "0.41: up, filled, 54% on Se, 28% on In, 18% on P", "0.27 (×2): down, filled, 62% on Se, 35% on In", "0.45: down, filled, 69% on Se, 23% on In, 8% on P", "1.40: down, empty, 38% on P, 31% on In, 30% on Se"], "r²SCAN+rVV10 with spin–orbit coupling": ["0.23 (×2): filled", "0.27 (×2): filled", "0.41: filled", "0.53 (×2): filled", "1.08: empty"]}, "charge_correction_eV": 0.67, "nearest_atoms": ["P -0.01 0.29 1.28", "In -0.01 -0.91 -1.01", "Se -1.90 -2.31 2.58", "Se 1.96 -2.36 2.65", "In -2.02 1.95 1.10", "In 2.02 1.93 1.13", "Se 1.96 4.29 2.44", "Se -1.95 4.29 2.44", "In -1.99 -4.69 1.62", "In 2.03 -4.71 1.65", "Se 4.01 1.05 2.60", "Se -4.01 1.06 2.58", "In -4.02 -1.36 1.50", "In 4.03 -1.39 1.54", "In 2.07 2.23 -1.67"]}, {"charge": -2, "method": "HSE06", "net_spin_μB": 0, "structure": "One P lies 1.14 Å inwards and 0.74 Å sideways from a site of Se, with 3 In at 2.57 Å. A site of In is empty, and around it Se–Se is 4.12 Å, against 4.04 Å in the perfect sheet. The two sites are 2.64 Å apart. The sheet bends by 0.4 Å across the cell.", "Bader_charges_e": ["P -0.71"], "one_electron_levels_in_the_gap_eV": {"HSE06": ["0.00: filled, 71% on Se, 28% on In", "0.07 (×2): filled, 64% on Se, 34% on In", "0.37 (×2): filled, 60% on Se, 36% on In", "0.53: filled, 74% on Se, 20% on In, 6% on P", "0.81: filled, 41% on Se, 32% on In, 27% on P"], "r²SCAN+rVV10 with spin–orbit coupling": ["0.01 (×2): filled", "0.05 (×4): filled", "0.10 (×2): filled", "0.38 (×2): filled", "0.42 (×2): filled", "0.67 (×2): filled", "0.88 (×2): filled"]}, "charge_correction_eV": 2.71, "nearest_atoms": ["P 0.00 0.28 1.56", "In 0.00 -0.77 -0.79", "In -1.90 1.96 1.13", "In 1.90 1.96 1.13", "Se -2.06 -2.45 2.85", "Se 2.06 -2.45 2.85", "Se -1.95 4.34 2.45", "Se 1.95 4.34 2.45", "Se -3.97 1.09 2.61", "Se 3.97 1.09 2.61", "In 2.03 -4.72 1.73", "In -2.04 -4.72 1.73", "In 4.00 -1.37 1.60", "In -4.00 -1.37 1.60", "Se -1.84 -2.28 -2.10", "Se 1.83 -2.28 -2.10"]}], "lowest_neutral_shapes_of_the_search": [{"method": "r²SCAN+rVV10, roughly, in the small cell", "above_the_lowest_eV": 0.0, "net_spin_μB": 0, "structure": "One P lies 0.17 Å inwards and 1.27 Å sideways from a site of In, with 1 Se at 2.37 Å and 3 In at 2.57, 2.66 and 2.92 Å. From it, that site's other neighbours are 1 Se at 3.84 Å. A site of Se is empty, and around it In–In is 4.00 Å, against 4.01 Å in the perfect sheet. The two sites are 2.64 Å apart. The sheet bends by 0.1 Å across the cell."}, {"method": "r²SCAN+rVV10, roughly, in the small cell", "above_the_lowest_eV": 0.07, "net_spin_μB": 0, "structure": "One P lies 0.08 Å inwards and 0.13 Å sideways from a site of In, with 2 Se at 2.30 and 2.33 Å and 1 In at 2.62 Å. Around a taken site of In, Se–Se has closed from 4.01 to 3.48 Å. A site of Se is empty, and around it In–In is 2.95 Å, against 4.01 Å in the perfect sheet. The two sites are 2.64 Å apart. Of the host's atoms, these have drawn together: In–In from 4.01 to 2.95 Å."}, {"method": "r²SCAN+rVV10, roughly, in the small cell", "above_the_lowest_eV": 0.08, "net_spin_μB": 0, "structure": "One P lies 1.05 Å sideways from a site of In, with 1 Se at 2.35 Å and 2 In at 2.57 and 2.68 Å. From it, that site's other neighbours are 1 Se at 3.44 Å. A site of Se is empty, and around it In–In is 4.37 Å, against 4.01 Å in the perfect sheet. The two sites are 2.65 Å apart."}, {"method": "r²SCAN+rVV10, roughly, in the small cell", "above_the_lowest_eV": 0.45, "net_spin_μB": 0, "structure": "One Se lies 0.02 Å beyond the sheet's outer plane of atoms, in a hollow, with 3 In at 2.64, 2.71 and 2.75 Å. One P lies 0.20 Å inwards and 0.89 Å sideways from a site of In, with 1 Se at 2.32 Å and 2 In at 2.55 and 2.64 Å. From it, that site's other neighbours are 1 Se at 3.72 Å. A site of Se is empty, and around it In–In is 4.22, 4.49 and 4.63 Å, against 4.01 Å in the perfect sheet. A site of Se is empty, and around it In–In is 3.91 Å, against 4.01 Å in the perfect sheet."}], "run_times": ["r²SCAN+rVV10 single point in our DFT code (36 atoms): 12 s on 4 vCPUs (AMD EPYC).", "r²SCAN+rVV10 rough relaxations of the search, up to eight in turn, in our DFT code, 17 runs (35 atoms): 52 to 1,257 s each on 4 vCPUs (AMD EPYC 9755).", "relaxations with a learned potential, and not DFT (35 atoms): 6 s on one shared H100.", "r²SCAN+rVV10 single point in our DFT code, 7 runs (143 to 144 atoms): 79 to 408 s each on 16 vCPUs (AMD EPYC, AMD EPYC 9755).", "r²SCAN+rVV10 relaxation in our DFT code, 11 runs (143 atoms): 272 to 664 s each on 16 vCPUs (AMD EPYC 9755).", "HSE06 single point in our DFT code (144 atoms): 15 s on one H200.", "HSE06 relaxation in our DFT code, 17 runs (143 atoms): 18 to 33 s each on one H100.", "HSE06 search for a lower electronic state in our DFT code, 5 runs (143 atoms): 47 to 61 s each on one H100.", "r²SCAN+rVV10 search for a lower electronic state in our DFT code, 5 runs (143 atoms): 576 to 1,028 s each on 16 vCPUs (AMD EPYC 9755).", "screened hybrid single point in our DFT code (144 atoms): 53 s on one H200.", "screened hybrid single point with a search for a lower electronic state in our DFT code, 5 runs (143 atoms): 72 to 192 s each on one H100.", "rev-vdW-DF2 single point in our DFT code (144 atoms): 48 s on 16 vCPUs (AMD EPYC).", "rev-vdW-DF2 relaxation with a search for a lower electronic state in our DFT code, 5 runs (143 atoms): 216 to 719 s each on 16 vCPUs (AMD EPYC 9755).", "r²SCAN+rVV10 spin–orbit single point in our DFT code (144 atoms): 18 s on one H200.", "r²SCAN+rVV10 spin–orbit single point with a search for a lower electronic state in our DFT code, 5 runs (143 atoms): 18 to 56 s each on one H100."]}